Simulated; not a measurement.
{"formula": "CaPbSn2S4", "space_group": "P2/m", "property": "Mössbauer parameters", "of": {"nucleus": "119Sn"}, "method": {"name": "r²SCAN+rVV10", "program": "dft", "known_error": "In our tests its isomer shifts missed 27 measured ones by 0.12 mm/s on average, and its splittings were typically a quarter off, and too large for tin(II)."}, "notes": ["The parameters are for atoms at rest. Velocities are for the γ ray of 23.87 keV. The splitting has the sign of eQVzz, for the excited level's tabulated quadrupole moment Q of −132 mb (Stone, IAEA, INDC(NDS)-0833, 2021). A site's number counts its element's sites in the structure's order.", "The isomer shift is against CaSnO₃ or SnO₂, from the density at the nucleus by a straight line that is fitted to the measured shifts of 27 sites. How well it ranks similar crystals hasn't been tested.", "Spin–orbit coupling is left out, which can move the gradients at and beside Pb and Sn. In our tests it moved some heavy elements' by next to nothing, and Bi's in Bi₂Se₃ by over half.", "The remaining notes are on the crystal's structure and ground state.", "The ground state's two gaps alone don't show whether spin–orbit coupling has inverted the bands.", "Without spin–orbit coupling, the gap in r²SCAN+rVV10 of a compound of Pb, Bi or Po can be far wider than the real one, as it is in PbTe and Bi₂Te₃.", "With spin–orbit coupling a gap in r²SCAN+rVV10 is usually too narrow, unless the bands are inverted, so it needn't be nearer the real one than the gap without."], "values": {"sites": {"Sn1": {"isomer_shift_mm_per_s": 3.88, "quadrupole_splitting_mm_per_s": -0.04, "Vzz_1e21_V_per_m2": 0.44, "asymmetry": 0.44, "Vzz_axis": "at 41° to its shortest bond (to S)"}, "Sn2": {"isomer_shift_mm_per_s": 4.11, "quadrupole_splitting_mm_per_s": -0.02, "Vzz_1e21_V_per_m2": 0.25, "asymmetry": 0.3, "Vzz_axis": "along a"}}, "mean_isomer_shift_mm_per_s": 3.99}, "structure": {"cell": {"a": 7.128, "b": 4.102, "c": 7.134, "beta": 109.32}, "sites": [["Ca", "1a", 0, 0, 0], ["Pb", "1f", 0, 0.5, 0.5], ["Sn", "1e", 0.5, 0.5, 0], ["Sn", "1g", 0.5, 0, 0.5], ["S", "2m", 0.2524, 0, 0.76], ["S", "2n", 0.2462, 0.5, 0.2397]], "relaxed_in": "r²SCAN+rVV10", "starting_structure": "a calculated one from the Alexandria database"}, "ground_state": {"method": "r²SCAN+rVV10", "program": "dft", "energy_above_hull_meV_per_atom": 76, "magnetic_order": "none"}, "notes_on_the_results": {"notes": ["By Löwdin's projections, Sn1's valence shell holds 1.88 s and 1.64 p electrons, of which the p orbital along the axis of Vzz holds 0.55 electrons, and the two across it 0.55 each on average; Sn2's valence shell holds 1.94 s and 1.52 p electrons, of which the p orbital along the axis of Vzz holds 0.50 electrons, and the two across it 0.51 each on average. These counts move charge from anions to cations, so they compare only between sites with like neighbours, and to about 0.03 electron. In our tests an imbalance of under 0.2 electron followed the gradient poorly. In a few test crystals an s electron was worth about +3.6 mm/s of shift, and a p electron −0.4."]}, "run_times": {"this_property": ["r²SCAN+rVV10 single point with electric field gradients (8 atoms, 224 k-points): 20 s on 4 vCPUs (Intel Xeon).", "r²SCAN+rVV10 single point (8 atoms, 224 k-points): 50 s on 4 vCPUs (Intel Xeon).", "Together these used 4.7 vCPU-minutes."]}}